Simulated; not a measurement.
{"formula": "RbCd2GaO4", "space_group": "I-42m", "property": "Bader charges", "method": {"name": "r²SCAN, with Bader's analysis of the density", "program": "our DFT code", "known_error": "In our tests on over 100 crystals, our DFT code's and VASP's mean charges of an element differed by 0.01 e in the median, and by about 0.3 e at most, in perchlorates, where our DFT code's match a calculation with all the electrons."}, "notes": ["A Bader charge is not an oxidation state: in a salt it's usually smaller, and in an alloy it also counts how the atoms share the space.", "Our own script averages the atoms' charges, and gives any maximum of the density on a bond between two like atoms of a non-metal or metalloid to those atoms.", "The remaining notes are on the crystal's structure and ground state.", "The gap of an oxide of Zn, Cd, In or tetravalent Sn in r²SCAN is often half the real one."], "values": {"mean_charges_e": {"Rb": 0.81, "Cd": 1.23, "Ga": 1.88, "O": -1.28}, "mean_basin_volumes_Å3": {"Rb": 21.2, "Cd": 17.2, "Ga": 8.9, "O": 14.7}}, "structure": {"cell": {"a": 5.666, "c": 7.682}, "sites": [["Rb", "2a", 0, 0, 0], ["Cd", "4d", 0, 0.5, 0.25], ["Ga", "2b", 0, 0, 0.5], ["O", "8i", 0.188, 0.188, 0.3594]], "relaxed_in": "r²SCAN", "starting_structure": "a calculated one from the Alexandria database"}, "ground_state": {"method": "r²SCAN", "program": "our DFT code", "energy_above_hull_meV_per_atom": 82, "magnetic_order": "none"}, "run_times": {"this_property": ["Our DFT code, r²SCAN single point with Bader charges (8 atoms, 7×7×7 k-mesh): 9 s on 4 vCPUs (Intel Xeon)."]}}